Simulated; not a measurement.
{"formula": "CuAuZn5", "space_group": "Imma", "property": "orbital make-up of the electronic states", "method": {"name": "r²SCAN, with Löwdin's projections of the states", "program": "our DFT code", "known_error": "In our tests on 61 crystals, our DFT code and VASP agreed within 0.05 eV on a centre and 1 point on a share nine times in ten, but another choice of orbitals often changes a share by 10 to 60% of itself, and typically moves a centre by 0.1 eV, or by 0.3 for an early metal's d and 0.7 for a metal's p."}, "notes": ["Our DFT code projects the states on free atoms' orbitals, made orthogonal by Löwdin's method, and our own script averages over energy, so counts and shares are approximate.", "A shell's centre is the mean energy of the middle 80% of its filled states, over all its element's atoms, and its marks are the means around their 10% and 90% points. Its count includes its share of the bonds, so a formally empty shell has one too.", "In our tests against measurement (in arXiv:1505.05245 and arXiv:2007.11150), r²SCAN put the d states of Zn and Cd 1.6 to 3.2 eV too high.", "Energies are from the Fermi level, and states are counted down to −12 eV, or −17 for Zn 3d. A shell may have gaps between its marks, so its centre is a mean and needn't be a level. Weight in a distant band can pull a mark far out, and the centre too.", "Densities of states are of both spins, and are converged to about 5%, except beside narrow peaks and in dips. Those at the Fermi level are averaged over about 0.1 eV, so beside a steep edge they take in its tail.", "These states are calculated without spin–orbit coupling, which would split Au 5d."], "caution": "Some of these results are doubtful; see the notes after them.", "structure": {"cell": {"a": 7.722, "b": 8.094, "c": 6.67}, "sites": [["Cu", "4a", 0, 0, 0], ["Au", "4e", 0, 0.25, 0.3092], ["Zn", "4e", 0, 0.25, 0.6964], ["Zn", "8g", 0.25, 0.005, 0.25], ["Zn", "8i", 0.2054, 0.25, 0.9899]], "relaxed_in": "r²SCAN", "starting_structure": "a calculated one from the Alexandria database"}, "values": {"filled_shells": {"Cu 3d": {"electrons_per_atom": 9.8, "centre_eV": -3.47, "lower_mark_eV": -4.6, "upper_mark_eV": -2.8}, "Au 5d": {"electrons_per_atom": 9.8, "centre_eV": -5.14, "lower_mark_eV": -7.1, "upper_mark_eV": -3.6}, "Zn 3d": {"electrons_per_atom": 10.0, "centre_eV": -7.81, "lower_mark_eV": -8.5, "upper_mark_eV": -7.1}}, "states_at_the_fermi_level_per_eV_per_atom": 0.21, "mean_states_per_eV_per_atom_in_ranges_from_the_fermi_level": {"−1.5 to 0 eV": 0.27, "−0.3 to 0 eV": 0.22, "0 to 0.3 eV": 0.21, "0 to 1.5 eV": 0.22}, "shares_at_the_fermi_level_percent": {"Cu 3d": 3, "Au 5d": 3, "Zn 3d": 2, "the rest": 92}, "states_at_the_fermi_level_per_eV_per_atom_of_its_element": {"Cu 3d": 0.052, "Au 5d": 0.042, "Zn 3d": 0.005}}, "ground_state": {"method": "r²SCAN", "program": "our DFT code", "energy_above_hull_meV_per_atom": 50, "magnetic_order": "none"}, "notes_on_the_results": {"notes": ["Within 1.5 eV of the Fermi level the density of states, per eV and atom and averaged over about 0.1 eV, is highest (0.35) at −1.00 eV. Within 1.5 eV of the Fermi level it is lowest (0.20) at +0.30 eV.", "The rest of the states lies in shells that aren't named, such as most elements' outer s, or in no orbital, as between the atoms. At the Fermi level it is so large that the named shells are a poor description. Most metals' empty p shells aren't projected on, so their neighbours' counts and shares take in part of that weight."]}, "run_times": {"this_property": ["Our DFT code, r²SCAN single point with density of states (14 atoms, 7×7×7 k-mesh, 13×13×13 k-mesh for the density of states): 32 s on 16 vCPUs (AMD EPYC)."]}}